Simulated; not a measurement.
{"formula": "AgIn3", "space_group": "R-3m", "property": "Bader charges", "method": {"name": "r²SCAN, with Bader's analysis of the density", "program": "our DFT code", "known_error": "In our tests on over 100 crystals, our DFT code's and VASP's mean charges of an element differed by 0.01 e in the median, and by about 0.3 e at most, in perchlorates, where our DFT code's match a calculation with all the electrons."}, "notes": ["Sites are numbered by element in the order of the structure's list, and are given only where an element's atoms differ by 0.05 e or more.", "A Bader charge is not an oxidation state: in a salt it's usually smaller, and in an alloy it also counts how the atoms share the space.", "Our own script averages the atoms' charges, and gives any maximum of the density on a bond between two like atoms of a non-metal or metalloid to those atoms.", "Electrons between the atoms, as in an electride, count as an atom's unless the density has a maximum there."], "values": {"mean_charges_e": {"Ag": -0.28, "In": 0.09}, "charges_of_unlike_sites_e": {"In1": -0.02, "In2": 0.15}, "mean_basin_volumes_Å3": {"Ag": 21.8, "In": 24.3}}, "structure": {"cell": {"a": 3.482, "c": 27.002}, "sites": [["Ag", "3a", 0, 0, 0], ["In", "3b", 0, 0, 0.5], ["In", "6c", 0, 0, 0.2563]], "relaxed_in": "r²SCAN", "starting_structure": "a calculated one from the Alexandria database"}, "ground_state": {"method": "r²SCAN", "program": "our DFT code", "energy_above_hull_meV_per_atom": 59, "magnetic_order": "none"}, "notes_on_the_results": {"notes": ["The remaining notes are on the crystal's structure and ground state.", "Another structure of this formula, one built by analogy with a form of Ag₃In₈Ga, in space group Pm-3m, lies 52 meV per atom below the crystal."]}, "run_times": {"this_property": ["Our DFT code, r²SCAN single point with Bader charges (4 atoms, 2,646 k-points): 39 s on 4 vCPUs (Intel Xeon)."]}}